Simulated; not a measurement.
{"formula": "TaWMn4", "space_group": "F-43m", "property": "relaxed structure and formation energy", "method": {"name": "r²SCAN", "program": "dft", "known_error": "On magnetic metals in our tests, it missed measured formation enthalpies by 0.08 eV per atom and volumes by 2% on average. Its competing phases and elements may have used any of our builds. Put on one zero, their energies agreed within 0.13 meV per atom in nine of ten, but about one magnetic run in fifty ended in another state."}, "notes": ["A learned potential took the relaxation's first steps, and DFT finished it. No distortion of lower symmetry was looked for, except any that an order of spins or orbitals brings, so the crystal may be unstable against one.", "The values with spin–orbit coupling rest on a further run, with no atom moved and the spins started along c. All the others leave it out.", "The hull is built from a list of measured and predicted phases of these elements, in the same method. Most of those were relaxed by a learned potential and then loosely by DFT, which in a few left the potential's cell as it was.", "In our tests the cohesive energies of 22 transition metals missed by 0.4 eV per atom on average, and a compound carries its elements' errors in proportion.", "The states at the Fermi level are averaged over about 0.1 eV.", "The formation energy is relative to bcc Ta, bcc W and antiferromagnetic δ-Mn (lower in r²SCAN than its usual form).", "r²SCAN can give a metal moments that are too large, or that the real one lacks, and can choose the wrong order."], "caution": "Some of these results are doubtful; see the notes after them.", "structure": {"cell": {"a": 6.825}, "sites": [["Ta", "4a", 0, 0, 0], ["W", "4c", 0.25, 0.25, 0.25], ["Mn", "16e", 0.6254, 0.6254, 0.6254]], "relaxed_in": "r²SCAN", "before_relaxation": {"source": "a calculated one from the Alexandria database", "space_group": "F-43m", "cell": {"a": 6.746}, "sites": [["Ta", "4a", 0, 0, 0], ["W", "4c", 0.25, 0.25, 0.25], ["Mn", "16e", 0.6258, 0.6258, 0.6258]]}}, "values": {"formation_energy_eV_per_atom": 0.052, "energy_above_hull_meV_per_atom": 103, "cohesive_energy_eV_per_atom": 4.75, "band_gap_eV": 0.0, "states_at_fermi_level_per_eV_per_atom": 0.94, "unenhanced_sommerfeld_coefficient_mJ_per_K2_per_mol_of_atoms": 2.21, "density_g_per_cm3": 12.21, "volume_Å3_per_atom": 13.25, "magnetic_order": "antiferromagnetic", "kind_of_order_is_decided_in_this_method": true, "net_moment_μB_per_formula_unit": 0.0, "formation_energy_with_spin_orbit_eV_per_atom": 0.052, "band_gap_with_spin_orbit_eV": 0.0, "states_at_fermi_level_with_spin_orbit_per_eV_per_atom": 0.94, "dimensions_of_bonding": 3, "is_polar": false, "nearest_neighbours_Å": {"Mn–Mn": 2.41, "Ta–Mn": 2.83, "W–Mn": 2.83}, "neighbours": {"Ta": "12 Mn at 2.83 Å and 4 W at 2.96 Å", "W": "12 Mn at 2.83 Å and 4 Ta at 2.96 Å", "Mn": "6 Mn (3 at 2.41 and 3 at 2.42 Å), 3 Ta at 2.83 Å and 3 W at 2.83 Å [icosahedron]"}, "lowest_mixture_of_other_formulas": [{"formula": "Mn", "share_of_atoms": 0.583}, {"formula": "TaW2", "space_group": "I4/mmm", "share_of_atoms": 0.25, "formation_energy_eV_per_atom": -0.119, "structure_is_from": "OQMD"}, {"formula": "TaMn", "space_group": "Pm-3m", "share_of_atoms": 0.167, "formation_energy_eV_per_atom": -0.131, "structure_is_by_analogy": true}], "energy_above_that_mixture_meV_per_atom": 103}, "notes_on_the_results": {"notes": ["Another structure of this formula, one built by analogy with a form of TaWFe₄, in space group P-3m1, lies 45 meV per atom below the crystal. That structure has a formation energy of 0.007 eV per atom and 13.8 Å³ per atom, and is listed with 12 atoms in its primitive cell. On its own mesh of k-points, that structure's gap is zero in r²SCAN.", "In its magnetic order, a distortion strains the crystal by up to 1.4% and shifts atoms by up to 0.06 Å, which is averaged out in the structure that is given."]}, "run_times": {"relaxation_and_ground_state": ["The learned potential PET-OMat, first guess at the structure, which DFT may not use (6 atoms): 9 s on 4 vCPUs (AMD EPYC).", "r²SCAN single point, 19 runs: from 5 s (6 atoms, 432 k-points, light settings) to 58 s (12 atoms, 216 k-points, spin-polarised, light settings) on 4 vCPUs (Intel Xeon), summing to 9.2 min.", "r²SCAN single point, 7 runs (12 atoms, spin-polarised): from 8 s to 40 s (both of those: 500 k-points) on 16 vCPUs, summing to 2.2 min.", "r²SCAN relaxation (6 atoms, 8×8×8 k-mesh, spin-polarised, 7 steps): 25 s on 4 vCPUs (Intel Xeon).", "r²SCAN relaxation, 8 runs (spin-polarised): from 10 s (6 atoms, 8×8×8 k-mesh, 6 steps) to 65 s (12 atoms, 216 k-points, 9 steps) on 16 vCPUs, summing to 3.7 min.", "r²SCAN single point, 3 runs (6 atoms, spin-polarised, light settings): from 17 s (432 k-points) to 21 s (7×7×7 k-mesh) on 4 vCPUs (Intel Xeon), summing to 56 s.", "r²SCAN single point with band energies (12 atoms, 500 k-points, bands at 154 k-points, spin-polarised): 20 s on 16 vCPUs (AMD EPYC).", "r²SCAN single point with density of states (12 atoms, 108 k-points, 864-point k-mesh for the density of states, spin-polarised): 16 s on 16 vCPUs (Intel Xeon).", "r²SCAN+SOC single point with density of states (12 atoms, 108 k-points, 864-point k-mesh for the density of states): 80 s on 16 vCPUs (Intel Xeon).", "Together these used 2.8 vCPU-hours."]}}